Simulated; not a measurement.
{"fragment": "RhOCp", "formula": "RhC5H5O", "abbreviations": {"Cp": "cyclopentadienyl, C5H5"}, "face": "Rh(100)", "about": "Part of a network of reactions for the thermal atomic layer deposition of Rh on itself. The slab was cut from the crystal at rev-vdW-DF2's lattice (a = 3.811 Å), and is 7.6 Å thick, with its lowest 60% of atoms held. In rev-vdW-DF2 its surface energy is 14% above that of the lowest face that was tried, (111). In rev-vdW-DF2's tests of this slab with Cl, CO and an adatom, a finer k-mesh than the energies' moved an energy of adsorption by up to 0.01 eV (0.6%), a wider cell (where the site was the same) by 0.007 eV (0.4%), and more held layers by 0.02 eV (1.1%), where the percentages are of those energies' mean size.", "method": "Plane-wave PAW DFT. rev-vdW-DF2 made the structures and vibrations, from starts that learned potentials proposed, and r²SCAN+rVV10, optB88-vdW and RPBE are single points on those structures. optB88-vdW is close kin to rev-vdW-DF2, so their agreement shows little, and RPBE has no dispersion, so it binds large fragments too weakly. A star marks what is adsorbed. Each fragment is alone in its cell on a clean face, where a film that grows is crowded and rough. Energies are electronic, with no zero-point energy unless they say so. The slab is Rh80, with its lowest 48 atoms held, in a cell of 1.16 nm² by 25 Å, with a dipole correction. Its k-mesh is 2×2 shifted for structures and 3×3 for energies, which are extrapolated from a Gaussian smearing of 0.2 eV. Each energy had a search for lower electronic states. rev-vdW-DF2's also tested for a magnet, and the other methods have spin only where it found one. Free molecules and solids were relaxed in rev-vdW-DF2 too, in cells and meshes of their own, and each method has one cutoff for them and the slab. Atoms count as bonded within 1.22 times the sum of their covalent radii plus 0.1 Å, and hollows of different stacking aren't told apart. Wavenumbers are with the slab held still, so by the reduced mass the stretch of a bond to one of its atoms is too low, by up to about half where that atom is much the lighter.", "search": "The learned potential PET-MAD relaxed 112 starts, which were made by docking it at random sites. It then tried 96 changes to the lowest. Another learned potential relaxed 144 more starts. DFT relaxed 6 of the proposed structures. Its state came from none of those searches' starts, but from a second search or a saddle's descent.", "known_errors": ["Against 9 binding energies of H, O and small molecules on Ru, Rh and Ir, derived from measurements, the mean absolute error was 0.33 eV (29% of the mean size) in rev-vdW-DF2, 0.49 (43%) in r²SCAN+rVV10, 0.33 (29%) in optB88-vdW and 0.29 (25%) in RPBE. In rev-vdW-DF2, all of them were too strong. RPBE's error is mostly that of NH₃ and two alkanes, which it binds too weakly or not at all. In rev-vdW-DF2, 7 differences between them of over 0.2 eV (0.61 on average) were 25% off, and 100% had the right sign. So rev-vdW-DF2 missed our pass mark (0.2 eV and 25%, with differences under 50% off and 85% right in sign). Trends between faces are barely tested. No measured case had a halogen, a precursor or a large ligand, or was on Mo or a compound.", "In all 26 whole reactions that were checked against tabulated enthalpies (of metal halides, carbonyls and RuO₄), all four methods put the way from the gaseous precursor to the film too far uphill, by a mean 1.6 to 1.9 eV a molecule (47% to 57% of the mean size). Their spread doesn't show this error, and how it's shared among the steps is unknown.", "A random 75 early fragments were searched again, about three times as hard and from another seed. In rev-vdW-DF2 that found a state over 0.1 eV lower (3% of a mean formation energy) in 6 of them, by at most 0.8 eV. The larger ones among them had had about 50 to 65 starts on PET-MAD, where later ones have 112."], "first_starts_that_became_something_else_on_PET-MAD": {"RhO(cyclo[CCHCHCHCH])* + H*": 1, "Rh(cyclo[CHCHCHCHO])(CH)*": 1}, "formation_energy_eV": {"reaction": "Rh(solid) + 5 CH4(g) + H2O(g) → RhO(Cp)* + 8.5 H2(g)", "rev-vdW-DF2": 4.6, "r²SCAN+rVV10": 5.02, "optB88-vdW": 4.61, "RPBE": 6.82, "range": "2.22 eV, 42% of their mean size (0.42 eV without RPBE)", "signs": "agree"}, "in_rev-vdW-DF2": {"bonded": "Rh to 4 Rh; C to 1 Rh (×5); O to 1 Rh", "bonds_to_the_slab_Å": {"Rh1–Rh(s)": [2.58, 2.65, 2.66, 2.72], "C2–Rh(s)": [2.13], "C4–Rh(s)": [2.1], "C6–Rh(s)": [2.13], "C8–Rh(s)": [2.27], "C10–Rh(s)": [2.28], "O12–Rh(s)": [1.89]}, "own_bonds_Å": {"C2–C4": 1.49, "Rh1–H5": 1.95, "C4–H5": 1.15, "C4–C6": 1.49, "C6–C8": 1.46, "C2–C10": 1.46, "C8–C10": 1.44, "Rh1–O12": 1.85}, "bader_charge_e": -0.6, "bader_charges_e": {"Rh1": 0.35, "C2": -0.09, "C4": -0.13, "C6": -0.09, "C8": -0.09, "C10": -0.1, "O12": -0.71}, "work_function_eV": {"clean": 5.37, "with_it": 4.7}, "d_band_centre_of_the_bonded_atoms_when_clean_eV": -1.69, "largest_move_of_a_slab_atom_Å": 0.14, "wavenumbers_cm-1": "70 81 91 122 130 153 177 285 357 390 474 560 584 593 736 749 756 765 809 854 871 892 966 972 1026 1069 1135 1214 1273 1300 1328 2448 3043 3045 3095 3107", "poses_and_their_eV_above_it_on_the_structures_mesh": [["Rh to 4 Rh; C to 1 Rh (×5); O to 1 Rh", 0.0], ["Rh to 4 Rh; C to 1 Rh (×4); O to 2 Rh", 0.09], ["Rh to 4 Rh; C to 1 Rh (×2); C to 2 Rh; O to 2 Rh", 0.25], ["Rh to 4 Rh; O to 2 Rh", 0.37]], "structure_Å": "Rh1 0.00 0.00 1.83; C2 3.28 -1.57 2.04; H3 3.69 -0.71 2.56; C4 1.81 -1.80 2.00; H5 1.21 -1.21 2.78; C6 1.59 -3.28 2.04; H7 0.73 -3.70 2.57; C8 2.91 -3.91 2.12; H9 3.06 -4.91 2.53; C10 3.92 -2.89 2.12; H11 4.93 -3.02 2.52; O12 -1.30 1.31 1.98; Rh(s) -1.48 1.49 0.11; Rh(s) -1.44 -1.32 0.03; Rh(s) 1.32 1.44 0.03; Rh(s) 1.30 -1.30 0.03; Rh(s) 3.96 -1.25 0.04; Rh(s) 1.26 -3.96 0.04; Rh(s) 3.98 -3.98 0.12"}, "run_times": ["a search for a fragment's poses with the learned potential PET-MAD (92 atoms): 1,203 s on 16 vCPUs (Intel Xeon).", "relaxations with a learned potential, and not DFT (92 atoms): 21 s on one shared H100.", "rev-vdW-DF2 relaxation of a slab, 7 runs (80 to 92 atoms): 67 to 1,024 s each on 16 vCPUs (AMD EPYC, Intel Xeon).", "rev-vdW-DF2 single point on a slab, with a search for lower electronic states, 4 runs (80 to 92 atoms): 36 to 1,271 s each on 16 vCPUs (AMD EPYC, Intel Xeon).", "r²SCAN+rVV10 single point on a slab, with a search for lower electronic states, 2 runs (80 to 92 atoms): 157 to 213 s each on 16 vCPUs (AMD EPYC).", "optB88-vdW single point on a slab, with a search for lower electronic states, 2 runs (80 to 92 atoms): 129 to 176 s each on 16 vCPUs (Intel Xeon).", "RPBE single point on a slab, with a search for lower electronic states, 2 runs (80 to 92 atoms): 113 to 153 s each on 16 vCPUs (Intel Xeon).", "rev-vdW-DF2 force constants of an adsorbate by finite differences in the DFT code, 2 runs (92 atoms): 1,437 to 1,456 s each on 16 vCPUs (Intel Xeon)."]}